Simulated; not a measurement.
{"formula": "SrSnIrO6", "space_group": "P-31c", "property": "band gap and magnetic moments under pressure", "method": {"name": "r²SCAN, from cells of slightly less and more volume with the shape and atoms relaxed, at 0 K", "program": "dft", "known_error": "In our tests of r²SCAN on nine mostly stiff crystals without moments, the gap's dE/d ln V was on average 1.0 eV from the measured one and its dE/dP 7 meV per GPa, though a soft crystal's error per GPa can be many times that, and those tests say nothing of a magnet's slopes."}, "notes": ["The slopes leave out spin–orbit coupling, which can change them.", "The remaining notes are on the crystal's structure and ground state.", "The magnetic orders were compared without spin–orbit coupling, which is strong on Ir, and can change which is lowest.", "r²SCAN can choose the wrong magnetic order, or give one to a crystal that really has none."], "caution": "Some of these results are doubtful; see the notes after them.", "values": {"gap_slope_with_pressure_meV_per_GPa": -7.3, "gap_slope_with_log_volume_eV": 0.64, "least_direct_gap_slope_with_log_volume_eV": 0.1, "log_moment_slope_with_log_volume": 0.06, "hydrostatic_bulk_modulus_GPa": 86.7}, "structure": {"cell": {"a": 5.324, "c": 10.636}, "sites": [["Sr", "2b", 0, 0, 0], ["Sn", "2c", "1/3", "2/3", 0.25], ["Ir", "2d", "2/3", "1/3", 0.25], ["O", "12i", 0.0195, 0.3833, 0.6477]], "relaxed_in": "r²SCAN", "starting_structure": "a calculated one from the Alexandria database"}, "ground_state": {"method": "r²SCAN", "program": "dft", "energy_above_hull_meV_per_atom": 29, "band_gap_eV": 0.66, "band_gap_with_spin_orbit_eV": 0.64, "magnetic_order": "antiferromagnetic", "kind_of_order_is_decided_in_this_method": false}, "notes_on_the_results": {"notes": ["With 2% less and more volume (steps of 0.02 in ln V), and the shape and atoms relaxed, in the same magnetic order, the pressure changes by +1.81 and −1.66 GPa, which is a bulk modulus of 86.7 GPa. Each 1% of volume changes a by 0.14% and c by 0.73%.", "The r²SCAN gap changes by −13 meV when squeezed and by +12 meV when stretched, so dE/d ln V is 0.64 eV and dE/dP is −7.3 meV per GPa.", "The least direct gap changes by −2 meV when squeezed and by +2 meV when stretched, so its dE/d ln V is 0.10 eV and its dE/dP is −1.1 meV per GPa.", "The integral of the spin density's size, which is 0.32 μB per atom, changes by −0.13% when squeezed and by +0.13% when stretched, so d ln m/d ln V is 0.06.", "A slope of under 1 eV in the volume is within the method's error, so even its sign is unsure.", "The remaining notes are on the crystal's structure and ground state.", "The magnetic order is undecided, since the states that were compared may fill their orbitals differently.", "Without a U, the gap in r²SCAN of a compound with moments on an open d shell can be several times too narrow."]}, "run_times": {"this_property": ["r²SCAN relaxation in a fixed cell, 7 runs (36 atoms, 72 k-points, spin-polarised): from 47 s (1 step) to 1.7 min (5 steps) on 16 vCPUs (Intel Xeon), summing to 9.8 min.", "r²SCAN single point with band energies, 3 runs (36 atoms, 72 k-points, spin-polarised): from 33 s (bands at 17 k-points) to 2.8 min (bands at 57 k-points) on 16 vCPUs (Intel Xeon), summing to 4.5 min.", "Together these used 3.8 vCPU-hours."]}}